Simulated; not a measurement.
{"fragment": "CH2C(O)CHC(CH2)O", "formula": "C5H5O2", "face": "Mo(321)", "about": "Part of a network of reactions for the thermal atomic layer deposition of Mo on itself. The slab was cut from the crystal at rev-vdW-DF2's lattice (a = 3.149 Å), and is 8.2 Å thick, with its lowest 45% of atoms held. It has narrow (110) terraces, between close-packed steps. In rev-vdW-DF2's tests of this slab with Cl, CO and an adatom, a finer k-mesh than the energies' moved an energy of adsorption by up to 0.02 eV (0.9%), a wider cell (where the site was the same) by 0.010 eV (0.5%), and more held layers by 0.007 eV (0.4%), where the percentages are of those energies' mean size.", "method": "Plane-wave PAW DFT. rev-vdW-DF2 made the structures and vibrations, from starts that learned potentials proposed, and r²SCAN+rVV10, optB88-vdW and RPBE are single points on those structures. optB88-vdW is close kin to rev-vdW-DF2, so their agreement shows little, and RPBE has no dispersion, so it binds large fragments too weakly. A star marks what is adsorbed. Each fragment is alone in its cell on a clean face, where a film that grows is crowded and rough. Energies are electronic, with no zero-point energy unless they say so. The slab is Mo66, with its lowest 30 atoms held, in a cell of 1.11 nm² by 25 Å, with a dipole correction. Its k-mesh is 2×2 shifted for structures and 3×3 for energies, which are extrapolated from a Gaussian smearing of 0.2 eV. Each energy had a search for lower electronic states. rev-vdW-DF2's also tested for a magnet, and the other methods have spin only where it found one. Free molecules and solids were relaxed in rev-vdW-DF2 too, in cells and meshes of their own, and each method has one cutoff for them and the slab. Atoms count as bonded within 1.22 times the sum of their covalent radii plus 0.1 Å, and hollows of different stacking aren't told apart. Wavenumbers are with the slab held still, so by the reduced mass the stretch of a bond to one of its atoms is too low, by up to about half where that atom is much the lighter.", "search": "The learned potential PET-MAD relaxed 112 starts, which were made by docking it at random sites. It then tried 96 changes to the lowest. Another learned potential relaxed 144 more starts. DFT relaxed 5 of the proposed structures.", "known_errors": ["Against 9 binding energies of H, O and small molecules on Ru, Rh and Ir, derived from measurements, the mean absolute error was 0.33 eV (29% of the mean size) in rev-vdW-DF2, 0.49 (43%) in r²SCAN+rVV10, 0.33 (29%) in optB88-vdW and 0.29 (25%) in RPBE. In rev-vdW-DF2, all of them were too strong. RPBE's error is mostly that of NH₃ and two alkanes, which it binds too weakly or not at all. In rev-vdW-DF2, 7 differences between them of over 0.2 eV (0.61 on average) were 25% off, and 100% had the right sign. So rev-vdW-DF2 missed our pass mark (0.2 eV and 25%, with differences under 50% off and 85% right in sign). Trends between faces are barely tested. No measured case had a halogen, a precursor or a large ligand, or was on Mo or a compound.", "A random 75 early fragments were searched again, about three times as hard and from another seed. In rev-vdW-DF2 that found a state over 0.1 eV lower (3% of a mean formation energy) in 6 of them, by at most 0.8 eV. The larger ones among them had had about 50 to 65 starts on PET-MAD, where later ones have 112."], "first_starts_that_became_something_else_on_PET-MAD": {"cyclo[C(O)CH(C(CH2)(O))CH2]*": 1}, "formation_energy_eV": {"reaction": "5 CH4(g) + 2 H2O(g) → CH2C(O)CHC(CH2)O* + 9.5 H2(g)", "rev-vdW-DF2": 2.42, "r²SCAN+rVV10": 2.8, "optB88-vdW": 2.4, "RPBE": 5.09, "range": "2.69 eV, 85% of their mean size (0.40 eV without RPBE)", "signs": "agree"}, "in_rev-vdW-DF2": {"bonded": "C to 2 Mo; C to 1 Mo (×4); O to 2 Mo (×2)", "bonds_to_the_slab_Å": {"C1–Mo(s)": [2.37, 2.46], "C4–Mo(s)": [2.27], "O5–Mo(s)": [2.18, 2.2], "C6–Mo(s)": [2.49], "C8–Mo(s)": [2.36], "C9–Mo(s)": [2.38], "O12–Mo(s)": [2.13, 2.25]}, "own_bonds_Å": {"C1–C4": 1.45, "C4–O5": 1.38, "C4–C6": 1.44, "C6–C8": 1.45, "C8–C9": 1.43, "C8–O12": 1.38}, "bader_charge_e": -1.91, "bader_charges_e": {"C1": -0.32, "C4": 0.41, "O5": -1.1, "C6": -0.16, "C8": 0.42, "C9": -0.24, "O12": -1.11}, "work_function_eV": {"clean": 4.45, "with_it": 4.34}, "d_band_centre_of_the_bonded_atoms_when_clean_eV": -0.18, "largest_move_of_a_slab_atom_Å": 0.17, "wavenumbers_cm-1": "130 147 162 257 262 283 312 341 374 390 416 502 529 552 627 651 653 759 824 836 858 906 943 998 1150 1243 1256 1264 1358 1396 1438 2800 2977 3029 3064 3078", "poses_and_their_eV_above_it_on_the_structures_mesh": [["C to 2 Mo; C to 1 Mo (×4); O to 2 Mo (×2)", 0.0], ["C to 1 Mo (×5); O to 3 Mo (×2)", 0.0], ["C to 1 Mo (×4); O to 3 Mo; C to 2 Mo; O to 2 Mo", 0.09], ["C to 3 Mo; C to 1 Mo (×3); O to 1 Mo; C to 2 Mo; O to 2 Mo", 0.32]], "structure_Å": "C1 0.00 0.00 1.30; H2 -0.80 -0.68 1.61; H3 1.00 -0.38 1.60; C4 -0.22 1.41 1.56; O5 0.87 2.25 1.60; C6 -1.57 1.88 1.56; H7 -2.33 1.13 1.77; C8 -2.04 3.25 1.59; C9 -3.44 3.53 1.53; H10 -3.77 4.52 1.88; H11 -4.12 2.71 1.78; O12 -1.13 4.28 1.62; Mo(s) 1.31 -0.65 -0.68; Mo(s) -0.68 1.15 -0.65; Mo(s) 0.39 3.71 0.06; Mo(s) 2.33 1.75 0.03; Mo(s) -2.69 3.09 -0.68; Mo(s) -1.62 5.61 0.04"}, "run_times": ["a search for a fragment's poses with the learned potential PET-MAD (78 atoms): 629 s on 16 vCPUs (AMD EPYC).", "relaxations with a learned potential, and not DFT (78 atoms): 21 s on one shared H100.", "rev-vdW-DF2 relaxation of a slab, 6 runs (66 to 78 atoms): 29 to 259 s each on 16 vCPUs (AMD EPYC, Intel Xeon).", "rev-vdW-DF2 single point on a slab, with a search for lower electronic states, 4 runs (66 to 78 atoms): 16 to 679 s each on 16 vCPUs (AMD EPYC, Intel Xeon).", "r²SCAN+rVV10 single point on a slab, with a search for lower electronic states, 2 runs (66 to 78 atoms): 117 to 544 s each on 16 vCPUs (AMD EPYC, Intel Xeon).", "optB88-vdW single point on a slab, with a search for lower electronic states, 2 runs (66 to 78 atoms): 36 to 138 s each on 16 vCPUs (AMD EPYC, Intel Xeon).", "RPBE single point on a slab, with a search for lower electronic states, 2 runs (66 to 78 atoms): 34 to 149 s each on 16 vCPUs (AMD EPYC, Intel Xeon).", "rev-vdW-DF2 force constants of an adsorbate by finite differences in the DFT code, 2 runs (78 atoms): 537 to 1,705 s each on 16 vCPUs (AMD EPYC, Intel Xeon)."]}